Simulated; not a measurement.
{"formula": "C8H6CrO3", "space_group": "P2_1/c", "property": "relaxed structure and formation energy", "method": {"name": "r²SCAN+rVV10", "program": "dft", "known_error": "On molecular and organic crystals with hydrogen in our tests, none with a Hubbard U, it put 14 formation energies 0.1 eV per atom below their measured enthalpies, and made volumes 5% too small, on average. Its competing phases and elements may have used any of our builds. Put on one zero, their energies agreed within 0.13 meV per atom in nine of ten, but about one magnetic run in fifty ended in another state."}, "notes": ["The hull is built from a list of measured and predicted phases of these elements, in the same method. Most of those were relaxed by a learned potential and then loosely by DFT, which in a few left the potential's cell as it was.", "In our tests the cohesive energies of 22 transition metals missed by 0.4 eV per atom on average, and a compound carries its elements' errors in proportion.", "The formation energy leaves out zero-point energy, which matters with so much hydrogen.", "The cohesive energy is relative to free atoms, and not to free molecules.", "An organic compound can lie far above the hull and still keep, since its bonds change only over high barriers.", "The groups are judged by their atoms' distances, and leave out bonds to metals.", "A label such as H1 counts that element's sites, in the structure's order.", "Our list of phases has no other structure of this formula, so none was compared.", "In a crystal of molecules, the gap in r²SCAN+rVV10 was typically 35 to 45% narrower than by G₀W₀ in our tests."], "values": {"formation_energy_eV_per_atom": -0.285, "energy_above_hull_meV_per_atom": 389, "cohesive_energy_eV_per_atom": 5.17, "band_gap_eV": 3.64, "gap_is_direct": true, "least_direct_gap_eV": 3.64, "density_g_per_cm3": 1.78, "volume_Å3_per_atom": 10.5, "magnetic_order": "none", "covalent_groups_of_non_metals_per_formula_unit": {"C5H5": 1, "CO": 3}, "dimensions_of_bonding": 0, "is_polar": false, "nearest_neighbours_Å": {"H–C": 1.08, "C–O": 1.16, "Cr–H": 1.58}, "neighbours": {"Cr": "1 H at 1.58 Å and 8 C (3 at 1.82 and 5 at 2.18 to 2.21 Å)", "H1": "1 Cr at 1.58 Å", "H2, H3, H4, H5 and H6": "1 C at 1.08 Å", "C1, C2 and C5": "1 O at 1.16 Å and 1 Cr at 1.82 Å (O–C–Cr 176 to 179°)", "C3, C4, C6, C7 and C8": "1 H at 1.08 Å, 2 C at 1.42 Å (C–C–C 108°) and 1 Cr at 2.18 to 2.21 Å", "O1, O2 and O3": "1 C at 1.16 Å"}, "lowest_mixture_of_other_formulas": [{"formula": "C", "share_of_atoms": 0.403}, {"formula": "Cr(OH)3", "space_group": "R-3", "share_of_atoms": 0.389, "formation_energy_eV_per_atom": -1.597, "structure_is_by_analogy": true}, {"formula": "CH4", "space_group": "I-43m", "share_of_atoms": 0.208, "formation_energy_eV_per_atom": -0.258, "structure_is_from": "the Materials Project"}], "energy_above_that_mixture_meV_per_atom": 389}, "structure": {"cell": {"a": 10.647, "b": 6.978, "c": 11.896, "beta": 121.21}, "sites": [["Cr", "4e", 0.229, 0.0114, 0.199], ["H", "4e", 0.0678, 0.0287, 0.0754], ["H", "4e", 0.1606, 0.6055, 0.1819], ["H", "4e", 0.1803, 0.7434, 0.4842], ["H", "4e", 0.3898, 0.7341, 0.4097], ["H", "4e", 0.4203, 0.5176, 0.5897], ["H", "4e", 0.45, 0.0325, 0.6484], ["C", "4e", 0.0813, 0.5182, 0.7321], ["C", "4e", 0.1824, 0.2135, 0.0873], ["C", "4e", 0.2456, 0.7008, 0.1922], ["C", "4e", 0.2564, 0.7193, 0.5877], ["C", "4e", 0.2982, 0.1957, 0.3261], ["C", "4e", 0.3664, 0.7306, 0.8125], ["C", "4e", 0.3834, 0.6011, 0.6433], ["C", "4e", 0.4513, 0.608, 0.7819], ["O", "4e", 0.0163, 0.0435, 0.7528], ["O", "4e", 0.1465, 0.1633, 0.5118], ["O", "4e", 0.3419, 0.1849, 0.9048]], "relaxed_in": "r²SCAN+rVV10", "before_relaxation": {"source": "a measured one from the Crystallography Open Database", "space_group": "P2_1/c", "cell": {"a": 10.882, "b": 7.262, "c": 11.824, "beta": 118.47}, "sites": [["Cr", "4e", 0.2334, 0.0079, 0.2174], ["H", "4e", 0.106, 0.009, 0.122], ["H", "4e", 0.183, 0.648, 0.19], ["H", "4e", 0.198, 0.703, 0.517], ["H", "4e", 0.383, 0.732, 0.378], ["H", "4e", 0.401, 0.513, 0.601], ["H", "4e", 0.484, 0.05, 0.656], ["C", "4e", 0.0713, 0.5174, 0.7255], ["C", "4e", 0.1683, 0.1997, 0.1012], ["C", "4e", 0.2486, 0.7136, 0.1961], ["C", "4e", 0.255, 0.6959, 0.5937], ["C", "4e", 0.3081, 0.1952, 0.335], ["C", "4e", 0.3621, 0.7321, 0.8083], ["C", "4e", 0.3753, 0.586, 0.6478], ["C", "4e", 0.4405, 0.6095, 0.7795], ["O", "4e", 0.0297, 0.0363, 0.7691], ["O", "4e", 0.1284, 0.1813, 0.5291], ["O", "4e", 0.3559, 0.1875, 0.908]]}}, "measured": ["The calculation began from the structure of COD 7001750 (Burchell et al., Dalton Transactions, 2009, doi:10.1039/b902612f)."], "notes_on_the_results": {"notes": ["DFT reaches this structure both by itself and after a learned potential has taken the relaxation's first steps. No distortion of lower symmetry was looked for, except any that an order of spins or orbitals brings, so the crystal may be unstable against one.", "Its volume ends 8% smaller than in the measured structure from which it began. The calculation leaves out thermal and zero-point expansion.", "The strongest bonds, judged by their lengths, form separate CrH₆C₈O₃ groups, and the shortest contact between those is H–H at 1.67 Å. Between atoms other than H it is O–O at 3.06 Å.", "The formation energy is relative to antiferromagnetic bcc Cr, H₂ molecules, graphite and O₂ molecules.", "No moments survive from a start with parallel spins.", "The band gap is direct, at a point near k = (0.15, 0, 0.4). The valence bands are as high at Γ, to within 0.01 eV. The conduction bands are as low at the zone-boundary point k = (0.5, 0, 0), to within 0.01 eV. Here k is in the reciprocal axes of the conventional cell."]}, "run_times": {"relaxation_and_ground_state": ["The learned potential PET-OMat, first guess at the structure, which DFT may not use (72 atoms): 23 s on 4 vCPUs (Intel Xeon).", "r²SCAN+rVV10 single point, 2 runs (72 atoms, spin-polarised): 14 s (12 k-points) and 26 s (18 k-points) on 16 vCPUs (Intel Xeon).", "r²SCAN+rVV10 relaxation, 4 runs (72 atoms): from 21 s (18 k-points, 2 steps) to 34 s (9 k-points, 12 steps) on 16 vCPUs (Intel Xeon), summing to 1.8 min.", "r²SCAN+rVV10 single point with band energies, 3 runs (72 atoms, 18 k-points): from 22 s (bands at 31 k-points) to 64 s (bands at 60 k-points) on 16 vCPUs (Intel Xeon), summing to 1.8 min.", "Together these used 71 vCPU-minutes."]}}